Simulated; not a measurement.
{"formula": "Rb6Ta4S25", "space_group": "C2/c", "property": "effective masses", "method": {"name": "r²SCAN+rVV10 without spin–orbit coupling or phonons, as the bare bands' conductivity masses, averaged over each edge's carriers at 300 K", "program": "The DFT code and BoltzTraP2 26.3.1", "known_error": "We have no test on bands as narrow as its holes', whose masses depend strongly on the functional, and whose real carriers often hop as small polarons, while in our tests the electrons' masses of 12 semiconductors were 8% off HSE06's."}, "notes": ["A carrier's mass is the harmonic mean over directions.", "The distance to the next band is the least at one k-point, among the states within 0.1 eV of the edge.", "A density-of-states mass gives the effective density of states at 300 K, and can lie under the conductivity mass where a band isn't parabolic.", "Values are capped at 50 mₑ. A heavier mass is only rough, and the interpolation's noise can make it far too light.", "Coordinates of k are in the reciprocal axes of the conventional cell.", "The remaining notes are on the crystal's structure and ground state.", "The gap in r²SCAN+rVV10 is typically 20 to 30% too narrow, by our tests."], "values": {"electron_mass_mₑ": 1.7, "electron_masses_by_direction_mₑ": {"at 7° from c": 0.75, "at 7° from the normal to the bc plane": 2.4, "along b": 28}, "electron_density_of_states_mass_mₑ": 3.0, "effective_density_of_conduction_states_at_300_K_per_cm3": 1.3e+20, "conduction_bottom_at": "near k = (1, 0.24, 0)", "distance_to_the_next_conduction_band_eV": 0.25, "hole_mass_mₑ": "over 50", "hole_masses_by_direction_mₑ": {"at 25° from the normal to the ab plane": 42, "at 7° from [10−1]": "over 50", "along b": "over 50"}, "hole_density_of_states_mass_mₑ": 13, "effective_density_of_valence_states_at_300_K_per_cm3": 1.1e+21, "valence_top_at": "Γ", "distance_to_the_next_valence_band_eV": 0.0}, "structure": {"cell": {"a": 36.891, "b": 8.109, "c": 12.608, "beta": 98.22}, "sites": [["Rb", "8f", 0.0344, 0.186, 0.1078], ["Rb", "8f", 0.1239, 0.2779, 0.8677], ["Rb", "8f", 0.2101, 0.3556, 0.2632], ["Ta", "8f", 0.0879, 0.1949, 0.4436], ["Ta", "8f", 0.1783, 0.193, 0.5888], ["S", "4e", 0, 0.6732, 0.25], ["S", "8f", 0.0444, 0.4323, 0.4402], ["S", "8f", 0.044, 0.481, 0.7839], ["S", "8f", 0.0487, 0.0019, 0.3695], ["S", "8f", 0.0763, 0.1911, 0.631], ["S", "8f", 0.1132, 0.3189, 0.2921], ["S", "8f", 0.1187, 0.0354, 0.6006], ["S", "8f", 0.1353, 0.4256, 0.5645], ["S", "8f", 0.1433, 0.1258, 0.3696], ["S", "8f", 0.1861, 0.4631, 0.5118], ["S", "8f", 0.1917, 0.0924, 0.0434], ["S", "8f", 0.2016, 0.2186, 0.7602], ["S", "8f", 0.2286, 0.082, 0.5035]], "relaxed_in": "r²SCAN+rVV10", "starting_structure": "a measured one from the Crystallography Open Database"}, "ground_state": {"method": "r²SCAN+rVV10", "program": "dft", "energy_above_hull_meV_per_atom": 2, "magnetic_order": "none"}, "notes_on_the_results": {"notes": ["The conduction band comes within 0.02 eV of its bottom at the zone-boundary point k = (1, 0, 0) too.", "The valence band comes within 0.02 eV of its top at the zone-boundary point k = (1, 0, 0) too.", "Holes, whose edge lies at Γ: 42.1 mₑ at 25° from the normal to the ab plane, 63 at 7° from [10−1] and 110 along b, with a harmonic mean of 62. Their band comes within 0.02 eV of that edge at the zone-boundary point k = (1, 0, 0), where the gap counts as direct. Their density-of-states mass, with all bands and valleys, is 12.6 mₑ. At the edge's own wavevector, the next band lies 0.05 eV lower. Among the states within 0.1 eV of the edge, that vertical distance falls to zero."]}, "run_times": {"this_property": ["r²SCAN+rVV10 single point with band energies, 6 runs (70 atoms, 6 k-points): from 17 s (bands at 2 k-points) to 11 min (bands at 320 k-points) on 16 vCPUs (Intel Xeon), summing to 33 min.", "BoltzTraP2, band interpolation and Boltzmann transport (70 atoms, 13 bands, 339 irreducible k-points): 4 s on 4 vCPUs (AMD EPYC).", "Together these used 8.8 vCPU-hours."]}}